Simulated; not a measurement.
{"subject": "A step of wet etching: the B–O bond of [B(OH)₃–OSiH₃]⁻, attacked in water by H₃PO₄, with 3 further water molecules", "context": "The cluster is a free molecule that stands for one site of borosilicate glass, with no lattice to hold it. The etchant is met in hot phosphoric acid. Clusters and etchants are crossed systematically, so this needn't be a workable etch, and one step's rate isn't a film's etch rate.", "cluster_smiles": "O[B-:1](O)(O)[O:2][SiH3]", "etchant_smiles": "[OH:3]P(O)(O)=O", "numbered_atoms": "1 is the centre, 2 leaves it, and 3 or an atom like it attacks. Protons on N, O, S and halogens are free to move, so the names are of the starting forms.", "total_charge": -1, "method": {"search": "A learned potential (OrbMol-v2), with a correction for the solvent that we fitted to DFT, searched at random for the complexes, intermediates and saddles, with protons passing directly or by way of the other molecules. It kept only paths on which the named etchant breaks the named bond, though a water may bind the centre too, and which leave the cluster's other bonds whole. So an attack by another of the molecules, on another bond or on a capping group may be faster. Most of that search ran on a quicker network that we taught to copy the potential, which then refined the lowest. All structures are closed shells, so no path by way of radicals, or of the solid's own electrons and holes, was searched.", "structures_and_vibrations": "B3LYP-D4 in PySCF, in a C-PCM continuum of water with SMD's radii (but at least 2 Å for metals), then converged the lowest candidates, followed each saddle downhill to both its ends by relaxations in short steps, and gave the vibrations, by differences of its forces. Its basis is def2-SVP on H to F, and def2-TZVP on heavier atoms without the main groups' f functions, with diffuse functions on N, chalcogens and halogens. Every structure, vibration and energy here is from DFT or beyond. ", "energies": "Final energies are single points by PySCF, in the def2-TZVPD basis with density fitting, in SMD's continuum of water at 25 °C, with SMD18's radii for Br and I and at least 2 Å for each metal. Elements past Kr have def2's scalar-relativistic core potentials, and there is no other relativity, no spin–orbit coupling and no counterpoise correction. The second continuum is C-PCM, with 1.2 times the van der Waals radii (1.32 Å for H, and at least 2.4 Å for metals) and no surface tensions. The values in a vacuum are on the same structures. There most ions with two or more negative charges don't bind their last electrons, which only the basis holds in. CCSD(T) is a composite estimate of its basis limit in a vacuum, with ωB97M-V's solvation energy added: Hartree–Fock in quadruple zeta, MP2's correlation extrapolated from triple and quadruple zeta (both by PySCF), and Psi4's DLPNO-CCSD(T) less its local MP2 in triple zeta, with its normal cut-offs, but for a tight one on pairs and looser ones on triples. The bases are jun-cc-pV(n+d)Z for H, B to F and Al to Cl, cc-pwCVnZ for the d block, and aug-cc-pwCVnZ less its highest diffuse shell for the heavier p block, with core potentials from Cu on. The d block's outer cores and the heavier p block's d shells are correlated, and other cores are frozen. On 14 small reactions of ours, the local approximation was 0.014 eV (0.6% of their mean size) from canonical CCSD(T) on average, and at most 0.04 eV (3%), and bound every complex a little too weakly.", "charges_and_bond_orders": "Charges, Wiberg's bond orders (both in intrinsic atomic orbitals) and frontier levels are ωB97M-V's in SMD. Atoms are numbered by their lines in that point's own structure, and angles are in degrees.", "free_energies": "A free energy adds to each method's energy the zero-point and thermal terms of a rigid rotor and harmonic oscillator, with Grimme's free-rotor entropy for soft modes, at 1 mol/L. Each state is the lowest arrangement that was found for it, with no symmetry number or entropy of conformers, so values are for one bond. Changes of conformer and of hydrogen bonds, the moves of protons away from an intermediate's centre or within the reactants' and products' complexes, and a metal's uptake of water are all taken to be fast.", "barriers_and_rates": "The barrier is the largest rise in free energy along the path, from the separate reactants, their complex, or any intermediate that is reached before that rise's top. B3LYP-D4, with estimated thermal terms, judges which minima off the path are so reached. But where such a minimum seemed deep enough to raise the barrier, and its way in lay within about 30 kJ/mol of that top, ωB97M-V at 25 °C settles it for all methods. Every method's barrier is along the path that is lowest by ωB97M-V, which needn't be its own lowest. Rates are Eyring's, with no tunnelling or recrossing. The continuum is that of pure water at 25 °C at every temperature, which is a rough stand-in for a hot or concentrated bath, and its own entropy is counted in the energy. Bringing molecules together costs a gas's entropy here, so a barrier from the separate reactants probably grows too fast with temperature, by roughly 15 kJ/mol in 100 K, and these rates give no reliable activation energy."}, "known_errors": "These calculations missed their check against measurements, in every method. On 31 measured rates of molecules in water, ωB97M-V's barriers are 13 kJ/mol (17%) off on average, which is over a hundredfold in rate. It orders 49 of 53 clearly different pairs of molecules' rates rightly, but its differences are about as far off as the measured ones are large. Against 19 etch rates of Si, Ge and their compounds, each taken as one site's barrier, it's 27 kJ/mol (30%) off, and orders only 16 of 21 clear pairs rightly, so it doesn't predict selectivities. Its 22 activation energies are 30 kJ/mol (51%) too low on average. No molecule tested an oxidation, fluoride's attack on Si, or any bond of Si or Ge but Si–O, and nothing tested HfO₂, ZrO₂, a low-k film or any III–V compound but AlN. For four reactions of fluoroborates, ωB97M-V's barriers are 16 kJ/mol (17%) off on average. In our own tests, three new searches in place of the one, with an earlier and less thorough way of following them up, moved 102 barriers by 4 kJ/mol (6%) on average, 13 of them by over 10, and by at most 26. Converging and vibrating the structures again in a triple-zeta basis on every atom moved 21 smaller cases' barriers by 1.2 kJ/mol (1.4%) on average, and by at most 4. The forces leave out the grid's response. Adding it, on a finer grid, moved 34 structures' free energies by 0.3 kJ/mol on average (0.4% of a typical barrier), and by at most 3.", "separate_reactants": {"about": "The zero of every level is the cluster alone at 1 mol/L, and the etchant together with its waters at 1 mol/L, each in the continuum.", "cluster": {"centre": "B2", "centre's_charge": 0.88, "centre's_neighbours": [{"atoms": "B2–O5", "group": "O(Si), which leaves", "length_ang": 1.493, "bond_order": 0.72, "charge": -0.94, "hydrogen_bonds_accepted": 0}, {"atoms": "B2–O1", "group": "OH", "length_ang": 1.477, "bond_order": 0.78, "charge": -0.85, "hydrogen_bonds_accepted": 0, "angle_from_the_leaving_atom": 109}, {"atoms": "B2–O3", "group": "OH", "length_ang": 1.475, "bond_order": 0.77, "charge": -0.84, "hydrogen_bonds_accepted": 0, "angle_from_the_leaving_atom": 107}, {"atoms": "B2–O4", "group": "OH", "length_ang": 1.473, "bond_order": 0.78, "charge": -0.85, "hydrogen_bonds_accepted": 0, "angle_from_the_leaving_atom": 112}], "highest_filled_eV": -9.996, "lowest_empty_eV": 0.833}, "etchant_with_its_waters": {"molecules": "H₃PO₄ + 3 H₂O", "highest_filled_eV": -11.023, "imaginary_modes_counted_as_real_per_cm": ["14i"]}}, "mechanism": "dissociative: the bond breaks before the new group binds", "lowest_path_found": [{"point": "the reactants' complex", "molecules": "BSiH₇O₄ + H₂PO₄⁻ + 3 H₂O", "free_energy_at_25_C_kJ_per_mol": {"ωB97M-V": -12.3, "PBE0-D3(BJ)": -20.2, "r²SCAN-D4": -23.1, "LC-ωPBE-D3(BJ)": -12.1, "ωB97M-V in C-PCM": -23.5}, "energy_without_thermal_terms_by_ωB97M-V_kJ_per_mol": -84.4, "centre": "B2", "centre's_charge": 0.89, "centre's_neighbours": [{"atoms": "B2–O5", "group": "O(Si), which leaves", "length_ang": 1.464, "bond_order": 0.77, "charge": -0.9, "hydrogen_bonds_accepted": 1}, {"atoms": "B2–O1", "group": "OH₂", "length_ang": 1.557, "bond_order": 0.6, "charge": -0.62, "hydrogen_bonds_accepted": 0, "angle_from_the_leaving_atom": 107}, {"atoms": "B2–O3", "group": "OH", "length_ang": 1.454, "bond_order": 0.8, "charge": -0.74, "hydrogen_bonds_accepted": 1, "angle_from_the_leaving_atom": 109}, {"atoms": "B2–O4", "group": "OH", "length_ang": 1.438, "bond_order": 0.86, "charge": -0.8, "hydrogen_bonds_accepted": 0, "angle_from_the_leaving_atom": 114}]}, {"point": "saddle 1", "what": "Between the two ends of its descents, B2–O5 breaks.", "unstable_mode_per_cm": "150i", "that_mode_mostly_changes": ["B2–O5"], "free_energy_at_25_C_kJ_per_mol": {"ωB97M-V": 4.9, "PBE0-D3(BJ)": -1.2, "r²SCAN-D4": -3.8, "LC-ωPBE-D3(BJ)": 8.3, "ωB97M-V in C-PCM": -11.4}, "energy_without_thermal_terms_by_ωB97M-V_kJ_per_mol": -64.1, "centre": "B2", "centre's_charge": 0.89, "centre's_neighbours": [{"atoms": "B2–O5", "group": "OH(Si), which leaves", "length_ang": 1.813, "bond_order": 0.37, "charge": -0.81, "hydrogen_bonds_accepted": 0}, {"atoms": "B2–O1", "group": "OH", "length_ang": 1.403, "bond_order": 0.93, "charge": -0.79, "hydrogen_bonds_accepted": 0, "angle_from_the_leaving_atom": 102}, {"atoms": "B2–O3", "group": "OH", "length_ang": 1.426, "bond_order": 0.86, "charge": -0.73, "hydrogen_bonds_accepted": 1, "angle_from_the_leaving_atom": 104}, {"atoms": "B2–O4", "group": "OH", "length_ang": 1.421, "bond_order": 0.87, "charge": -0.75, "hydrogen_bonds_accepted": 1, "angle_from_the_leaving_atom": 102}]}, {"point": "intermediate 1", "what": "an intermediate with the bond broken and nothing in its place", "molecules": "H₂PO₄⁻ + BH₃O₃ + SiH₄O + 3 H₂O", "free_energy_at_25_C_kJ_per_mol": {"ωB97M-V": -34.8, "PBE0-D3(BJ)": -47.0, "r²SCAN-D4": -46.5, "LC-ωPBE-D3(BJ)": -33.3, "ωB97M-V in C-PCM": -52.0}, "energy_without_thermal_terms_by_ωB97M-V_kJ_per_mol": -98.9, "centre": "B2", "centre's_charge": 0.95, "centre's_neighbours": [{"atoms": "B2–O5", "group": "OH(Si), which leaves", "length_ang": 4.18, "bond_order": 0, "charge": -0.9, "hydrogen_bonds_accepted": 1}, {"atoms": "B2–O1", "group": "OH", "length_ang": 1.368, "bond_order": 1.01, "charge": -0.77, "hydrogen_bonds_accepted": 0, "angle_from_the_leaving_atom": 56}, {"atoms": "B2–O3", "group": "OH", "length_ang": 1.383, "bond_order": 0.97, "charge": -0.76, "hydrogen_bonds_accepted": 0, "angle_from_the_leaving_atom": 129}, {"atoms": "B2–O4", "group": "OH", "length_ang": 1.366, "bond_order": 1.02, "charge": -0.79, "hydrogen_bonds_accepted": 0, "angle_from_the_leaving_atom": 89}]}, {"point": "saddle 2", "what": "Between the two ends of its descents, B2–O11 forms.", "unstable_mode_per_cm": "202i", "that_mode_mostly_changes": ["B2–O11"], "free_energy_at_25_C_kJ_per_mol": {"ωB97M-V": 1.0, "PBE0-D3(BJ)": -3.8, "r²SCAN-D4": -7.4, "LC-ωPBE-D3(BJ)": 5.3, "ωB97M-V in C-PCM": -12.5}, "energy_without_thermal_terms_by_ωB97M-V_kJ_per_mol": -64.8, "centre": "B2", "centre's_charge": 0.9, "centre's_neighbours": [{"atoms": "B2–O5", "group": "OH(Si), which leaves", "length_ang": 3.702, "bond_order": 0, "charge": -0.9, "hydrogen_bonds_accepted": 1}, {"atoms": "B2–O1", "group": "OH", "length_ang": 1.414, "bond_order": 0.9, "charge": -0.79, "hydrogen_bonds_accepted": 0, "angle_from_the_leaving_atom": 124}, {"atoms": "B2–O3", "group": "OH", "length_ang": 1.407, "bond_order": 0.9, "charge": -0.77, "hydrogen_bonds_accepted": 0, "angle_from_the_leaving_atom": 59}, {"atoms": "B2–O4", "group": "OH", "length_ang": 1.414, "bond_order": 0.88, "charge": -0.76, "hydrogen_bonds_accepted": 1, "angle_from_the_leaving_atom": 111}, {"atoms": "B2–O11", "group": "O(P)", "length_ang": 1.88, "bond_order": 0.35, "charge": -0.94, "hydrogen_bonds_accepted": 1, "angle_from_the_leaving_atom": 42}]}, {"point": "the products' complex", "molecules": "BH₅PO₇⁻ + SiH₄O + 3 H₂O", "free_energy_at_25_C_kJ_per_mol": {"ωB97M-V": -6.9, "PBE0-D3(BJ)": -13.5, "r²SCAN-D4": -14.6, "LC-ωPBE-D3(BJ)": -7.4, "ωB97M-V in C-PCM": -16.2}, "energy_without_thermal_terms_by_ωB97M-V_kJ_per_mol": -76.4, "centre": "B2", "centre's_charge": 0.87, "centre's_neighbours": [{"atoms": "B2–O5", "group": "OH(Si), which leaves", "length_ang": 3.531, "bond_order": 0, "charge": -0.91, "hydrogen_bonds_accepted": 1}, {"atoms": "B2–O1", "group": "OH", "length_ang": 1.442, "bond_order": 0.85, "charge": -0.8, "hydrogen_bonds_accepted": 0}, {"atoms": "B2–O3", "group": "OH", "length_ang": 1.497, "bond_order": 0.72, "charge": -0.73, "hydrogen_bonds_accepted": 2}, {"atoms": "B2–O4", "group": "OH", "length_ang": 1.451, "bond_order": 0.82, "charge": -0.77, "hydrogen_bonds_accepted": 1}, {"atoms": "B2–O11", "group": "O(P)", "length_ang": 1.528, "bond_order": 0.66, "charge": -0.88, "hydrogen_bonds_accepted": 0}]}], "barrier": {"at_25_C_kJ_per_mol": {"ωB97M-V": 35.8, "PBE0-D3(BJ)": 43.2, "r²SCAN-D4": 39.1, "LC-ωPBE-D3(BJ)": 38.6, "ωB97M-V in C-PCM": 39.5}, "range_over_the_methods_kJ_per_mol": 7.4, "that_range_as_percent_of_ωB97M-V's_barrier": 21, "by_ωB97M-V_it_runs": "from intermediate 1 to saddle 2", "its_parts_by_ωB97M-V_kJ_per_mol": {"energy_in_a_vacuum": 30.1, "the_continuum": 4.0, "zero_point_energy": -3.5, "thermal_enthalpy": -2.0, "minus_T_times_entropy": 7.2}, "the_same_rise_by_the_structures'_B3LYP-D4_kJ_per_mol": 43.8}, "rates": [{"celsius": 25, "barrier_by_ωB97M-V_kJ_per_mol": 35.8, "log10_of_the_rate_per_second_with_1_mol_per_L_of_etchant": {"ωB97M-V": 6.5, "PBE0-D3(BJ)": 5.2, "r²SCAN-D4": 5.9, "LC-ωPBE-D3(BJ)": 6.0, "ωB97M-V in C-PCM": 5.9}}, {"celsius": 80, "barrier_by_ωB97M-V_kJ_per_mol": 36.8, "log10_of_the_rate_per_second_with_1_mol_per_L_of_etchant": {"ωB97M-V": 7.4, "PBE0-D3(BJ)": 6.3, "r²SCAN-D4": 6.9, "LC-ωPBE-D3(BJ)": 7.0, "ωB97M-V in C-PCM": 6.9}}, {"celsius": 160, "barrier_by_ωB97M-V_kJ_per_mol": 38.2, "log10_of_the_rate_per_second_with_1_mol_per_L_of_etchant": {"ωB97M-V": 8.4, "PBE0-D3(BJ)": 7.5, "r²SCAN-D4": 8.0, "LC-ωPBE-D3(BJ)": 8.0, "ωB97M-V in C-PCM": 7.9}}], "net_reaction": {"about": "That bond's reaction with the neutral reagent, between separate molecules in the continuum with no explicit water, each at 1 mol/L but for water, which is pure. Against eight measured equilibria, ωB97M-V's net reactions are 28 kJ/mol (109%) too favourable for the four in which HF replaces a borate's OH, and 6 (47%) off on average for the rest.", "smiles": "O=P(O)(O)O + O[B-](O)(O)O[SiH3] >> O=P(O)(O)O[B-](O)(O)O + O[SiH3]", "free_energy_at_25_C_kJ_per_mol": {"ωB97M-V": -42.2, "PBE0-D3(BJ)": -45.6, "r²SCAN-D4": -44.1, "LC-ωPBE-D3(BJ)": -43.8, "CCSD(T)": -43.7, "ωB97M-V in C-PCM": -57.1}, "energy_without_thermal_terms_by_ωB97M-V_kJ_per_mol": -52.0}, "starts_in_the_search": 9800, "series": ["B⁻–OSiH₃, with OH or F on the centre, in which what changes is the number of F groups on the centre", "[B(OH)₃–OSiH₃]⁻ with each etchant"], "structures_ang": {"the separate cluster": ["O 1.866 -0.916 0.755", "B 0.520 -0.709 0.184", "O 0.493 -0.813 -1.287", "O -0.373 -1.738 0.744", "O 0.063 0.669 0.531", "Si -1.081 1.557 -0.217", "H 2.458 -0.204 0.475", "H 0.748 -1.704 -1.563", "H -0.319 -1.740 1.709", "H -2.317 0.776 -0.502", "H -0.611 2.137 -1.506", "H -1.446 2.687 0.677"], "the reactants' complex": ["O 0.751 -1.391 0.360", "B 1.462 -0.751 -0.868", "O 0.756 -1.219 -2.050", "O 2.831 -1.190 -0.867", "O 1.298 0.698 -0.746", "Si 1.433 1.776 -1.986", "O -1.805 -1.218 0.387", "P -2.597 -0.560 -0.736", "O -1.855 -0.859 -2.119", "O -2.533 1.026 -0.545", "O -4.030 -0.948 -0.894", "O 1.335 -0.582 2.784", "O -0.526 1.861 0.963", "O -1.348 -0.087 2.798", "H 1.067 -1.066 1.262", "H 0.970 -2.139 -2.265", "H 3.344 -0.765 -0.165", "H 0.223 1.776 -2.845", "H 2.617 1.481 -2.832", "H 1.585 3.119 -1.378", "H -0.270 -1.305 0.347", "H -0.856 -0.973 -2.070", "H -1.756 1.362 0.002", "H 0.393 -0.368 2.988", "H 1.796 0.271 2.796", "H 0.204 1.379 0.510", "H -0.744 1.321 1.751", "H -2.078 -0.096 3.435", "H -1.668 -0.553 1.983"], "saddle 1": ["O 1.988 1.048 1.352", "B 0.665 1.202 0.911", "O -0.207 1.881 1.813", "O 0.380 1.574 -0.430", "O 0.069 -0.511 0.949", "Si 0.687 -1.695 1.954", "O -4.420 0.743 -0.494", "P -2.982 0.749 -0.114", "O -2.828 1.489 1.302", "O -2.275 -0.601 -0.019", "O -2.166 1.664 -1.141", "O -0.952 -1.715 -2.123", "O 1.301 -0.225 -2.292", "O 3.458 -0.286 -0.584", "H 2.563 0.616 0.679", "H 0.058 1.767 2.736", "H 0.810 0.996 -1.101", "H 2.019 -2.111 1.465", "H -0.256 -2.836 1.904", "H 0.793 -1.182 3.339", "H -1.182 1.675 -0.926", "H -1.876 1.641 1.568", "H -0.888 -0.593 0.579", "H -1.506 -1.300 -1.414", "H -1.504 -1.698 -2.920", "H 1.427 0.065 -3.207", "H 0.486 -0.796 -2.291", "H 3.613 -1.185 -0.256", "H 2.726 -0.376 -1.238"], "intermediate 1": ["O -1.283 0.880 -1.927", "B -0.492 1.821 -2.528", "O -0.788 2.091 -3.851", "O 0.537 2.490 -1.927", "O 0.961 -1.721 -0.850", "Si 1.091 -1.694 -2.499", "O -0.726 1.723 2.400", "P 0.268 1.011 1.394", "O 1.210 0.182 2.374", "O 1.030 2.069 0.651", "O -0.493 0.038 0.496", "O 2.849 -1.454 1.105", "O -2.358 0.110 3.673", "O -2.340 -1.615 1.573", "H -1.024 0.644 -1.001", "H -1.679 -1.035 1.114", "H 0.691 2.289 -0.963", "H 2.103 -2.718 -2.845", "H 1.542 -0.367 -2.989", "H -0.199 -2.032 -3.150", "H -1.335 1.106 2.921", "H 1.867 -0.424 1.909", "H -0.209 2.770 -4.228", "H 3.633 -0.993 0.768", "H 2.287 -1.624 0.310", "H -1.939 -0.316 4.437", "H -2.442 -0.602 2.987", "H -3.139 -1.573 1.025", "H 0.379 -1.057 -0.379"], "saddle 2": ["O -1.556 2.434 -1.020", "B -1.152 1.094 -1.222", "O -0.291 0.873 -2.312", "O -2.094 0.051 -1.067", "O 2.309 -0.115 -0.707", "Si 2.406 -1.048 -2.067", "O -0.262 -0.981 1.935", "P -0.239 0.592 1.696", "O 1.002 1.073 2.554", "O -1.461 1.262 2.243", "O 0.038 0.837 0.210", "O 3.276 -0.035 1.819", "O -1.096 -2.278 -0.181", "O -3.788 0.731 0.996", "H -2.158 2.532 -0.269", "H -4.211 -0.028 1.425", "H -2.780 0.254 -0.388", "H 3.696 -1.774 -1.972", "H 2.408 -0.232 -3.306", "H 1.295 -2.030 -2.135", "H -0.552 -1.524 1.133", "H 1.881 0.638 2.312", "H 0.296 1.625 -2.467", "H 3.371 -0.928 2.186", "H 3.055 -0.168 0.863", "H -1.467 -1.467 -0.623", "H -0.365 -2.567 -0.750", "H -2.979 0.921 1.540", "H 1.420 0.256 -0.428"], "the products' complex": ["O -0.617 1.725 -1.948", "B -0.937 1.061 -0.709", "O -1.348 -0.367 -0.891", "O -1.972 1.844 -0.061", "O 0.614 -2.046 -1.354", "Si 1.538 -1.831 -2.710", "O -0.486 0.644 2.514", "P 0.705 1.165 1.615", "O 1.957 0.242 1.878", "O 1.039 2.564 1.995", "O 0.331 0.932 0.133", "O 1.754 -2.228 1.105", "O -1.706 -1.447 1.558", "O -0.927 4.247 0.885", "H 0.127 1.296 -2.394", "H -0.170 3.811 1.333", "H -2.334 1.387 0.710", "H 2.836 -2.500 -2.458", "H 1.751 -0.384 -2.973", "H 0.893 -2.439 -3.902", "H -0.939 -0.207 2.194", "H 1.857 -0.728 1.587", "H -2.087 -0.439 -1.512", "H 1.158 -2.737 1.676", "H 1.319 -2.215 0.215", "H -1.166 -2.250 1.622", "H -1.637 -1.159 0.610", "H -1.394 3.474 0.493", "H -0.158 -1.416 -1.210"]}, "run_times": ["search by a learned potential (OrbMol-v2) plus a model of solvation (29 atoms): 545 s on 32 vCPUs (AMD EPYC).", "convergence of saddles, with the descents to their ends, by B3LYP-D4 in C-PCM water, in PySCF, 2 runs (29 atoms): 801 to 1,009 s each on 16 vCPUs (AMD EPYC, Intel Xeon).", "relaxation of the lowest candidates by B3LYP-D4 in C-PCM water, in PySCF, 3 runs (29 atoms): 439 to 539 s each on 16 vCPUs (AMD EPYC).", "vibrations by B3LYP-D4 in C-PCM water, in PySCF, 5 runs (29 atoms): 585 to 897 s each on 32 vCPUs (AMD EPYC, Intel Xeon).", "search by a learned potential (OrbMol-v2) plus a model of solvation, 3 runs (12 to 17 atoms): 84 to 428 s each on 16 vCPUs (Intel Xeon).", "relaxation of the lowest candidates by B3LYP-D4 in C-PCM water, in PySCF, 5 runs (6 to 17 atoms): 17 to 276 s each on 4 vCPUs (AMD EPYC, Intel Xeon).", "vibrations by B3LYP-D4 in C-PCM water, in PySCF, 3 runs (6 to 12 atoms): 21 to 203 s each on 4 vCPUs (AMD EPYC).", "vibrations by B3LYP-D4 in C-PCM water, in PySCF, 2 runs (14 to 17 atoms): 131 to 212 s each on 16 vCPUs (AMD EPYC).", "search by a learned potential (OrbMol-v2) plus a model of solvation, 2 runs (6 to 8 atoms): 18 to 161 s each on 4 vCPUs (AMD EPYC).", "def2-TZVPD single points in PySCF, in four functionals in SMD water, and in ωB97M-V also in C-PCM and a vacuum, 5 runs (29 atoms): 615 to 994 s each on 8 vCPUs (AMD EPYC, Intel Xeon).", "def2-TZVPD single points in PySCF, in four functionals in SMD water, and in ωB97M-V also in C-PCM and a vacuum, 5 runs (6 to 17 atoms): 39 to 296 s each on 4 vCPUs (AMD EPYC)."]}